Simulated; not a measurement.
{"formula": "TlC4O2F2", "space_group": "P-1", "property": "band gap under pressure", "method": {"name": "r²SCAN, from cells of slightly less and more volume with the shape and atoms relaxed, at 0 K", "program": "dft", "known_error": "In our tests of r²SCAN on nine mostly stiff crystals without moments, the gap's dE/d ln V was on average 1.0 eV from the measured one and its dE/dP 7 meV per GPa, though a soft crystal's error per GPa can be many times that."}, "notes": ["The slopes leave out spin–orbit coupling, which can change them.", "The remaining notes are on the crystal's structure and ground state.", "The gap in r²SCAN is typically 20 to 30% too narrow, by our tests."], "structure": {"cell": {"a": 3.692, "b": 6.804, "c": 10.156, "alpha": 106.77, "beta": 93.74, "gamma": 92.96}, "sites": [["Tl", "2i", 0.1755, 0.2871, 0.0914], ["C", "2i", 0.3844, 0.8856, 0.5819], ["C", "2i", 0.4, 0.7943, 0.4417], ["C", "2i", 0.4643, 0.1912, 0.7979], ["C", "2i", 0.484, 0.0934, 0.6446], ["O", "2i", 0.3353, 0.3637, 0.8352], ["O", "2i", 0.4247, 0.9088, 0.1226], ["F", "2i", 0.2568, 0.7672, 0.656], ["F", "2i", 0.288, 0.5954, 0.3912]], "relaxed_in": "r²SCAN", "starting_structure": "a measured one from the Crystallography Open Database"}, "values": {"gap_slope_with_pressure_meV_per_GPa": -230, "gap_slope_with_log_volume_eV": 3.34, "least_direct_gap_slope_with_log_volume_eV": 3.29, "hydrostatic_bulk_modulus_GPa": 14.5}, "ground_state": {"method": "r²SCAN", "program": "dft", "energy_above_hull_meV_per_atom": 264, "band_gap_eV": 3.15, "band_gap_with_spin_orbit_eV": 3.1, "magnetic_order": "none"}, "notes_on_the_results": {"notes": ["With 2% less and more volume (steps of 0.02 in ln V), and the shape and atoms relaxed, the pressure changes by +0.32 and −0.26 GPa, which is a bulk modulus of 14.5 GPa. Each 1% of volume changes a by 0.72%, b by 0.24% and c by 0.03%, and the angles too.", "The r²SCAN gap changes by −67 meV when squeezed and by +67 meV when stretched, so dE/d ln V is 3.34 eV and dE/dP is −230.1 meV per GPa.", "The least direct gap changes by −69 meV when squeezed and by +62 meV when stretched, so its dE/d ln V is 3.29 eV and its dE/dP is −226.9 meV per GPa."]}, "run_times": {"this_property": ["r²SCAN relaxation in a fixed cell, 11 runs (18 atoms, 180 k-points): from 14 s (1 step) to 38 s (7 steps) on 16 vCPUs (AMD EPYC), summing to 5.0 min.", "r²SCAN single point with band energies, 3 runs (18 atoms, bands at 83 k-points): from 10 s (36 k-points) to 11 s (48 k-points) on 16 vCPUs (AMD EPYC), summing to 31 s.", "Together these used 89 vCPU-minutes."]}}